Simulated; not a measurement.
{"formula": "Cs2Tl2Sb", "space_group": "C2/c", "property": "relaxed structure and formation energy", "method": {"name": "r²SCAN+rVV10", "program": "our DFT code"}, "notes": ["A learned potential took the relaxation's first steps, and DFT finished it. No distortion of lower symmetry was looked for, except any that an order of spins or orbitals brings, so the crystal may be unstable against one.", "The values with spin–orbit coupling rest on a further run, with no atom moved and the spins started along c. All the others leave it out. In our tests on six compounds, our DFT code and VASP differed by 0.01 eV per atom on average in the coupling's effect on the formation energy.", "The hull is built from a list of measured and predicted phases of these elements, in the same method. Most of those were relaxed by a learned potential and then loosely by DFT, which in a few left the potential's cell as it was.", "Without spin–orbit coupling, which lowers free atoms of Tl, Pb, Bi and Po, the cohesive energy is too high.", "The formation energy is relative to bcc Cs, hcp Tl and rhombohedral Sb.", "Our list of phases has no other structure of this formula, so none was compared.", "r²SCAN+rVV10 can give a metal moments that are too large, or that the real one lacks, and can choose the wrong order."], "caution": "Some of these results are doubtful; see the notes after them.", "structure": {"cell": {"a": 13.156, "b": 8.081, "c": 8.385, "beta": 109.52}, "sites": [["Cs", "8f", 0.1738, 0.0649, 0.1454], ["Tl", "8f", 0.0865, 0.3699, 0.4409], ["Sb", "4e", 0, 0.6953, 0.25]], "relaxed_in": "r²SCAN+rVV10", "before_relaxation": {"source": "a calculated one from the Alexandria database", "space_group": "C2/c", "cell": {"a": 13.275, "b": 8.296, "c": 8.663, "beta": 109.14}, "sites": [["Cs", "8f", 0.1723, 0.0673, 0.1428], ["Tl", "8f", 0.085, 0.3745, 0.4446], ["Sb", "4e", 0, 0.6943, 0.25]]}}, "values": {"formation_energy_eV_per_atom": -0.361, "energy_above_hull_meV_per_atom": 33, "cohesive_energy_eV_per_atom": 2.17, "band_gap_eV": 0.0, "states_at_fermi_level_per_eV_per_atom": 0.07, "unenhanced_sommerfeld_coefficient_mJ_per_K2_per_mol_of_atoms": 0.16, "density_g_per_cm3": 6.3, "volume_Å3_per_atom": 42.0, "magnetic_order": "antiferromagnetic", "kind_of_order_is_decided_in_this_method": true, "net_moment_μB_per_formula_unit": 0.0, "formation_energy_with_spin_orbit_eV_per_atom": -0.373, "band_gap_with_spin_orbit_eV": 0.0, "states_at_fermi_level_with_spin_orbit_per_eV_per_atom": 0.17, "dimensions_of_bonding": 3, "is_polar": false, "nearest_neighbours_Å": {"Tl–Sb": 3.09, "Cs–Tl": 3.81}, "neighbours": {"Cs": "5 Tl at 3.81 to 4.08 Å, 3 Sb (1 at 3.86, 1 at 4.03 and 1 at 4.22 Å) and 6 Cs at 4.32 to 4.71 Å", "Tl": "2 Sb at 3.09 and 3.20 Å, 2 Tl at 3.25 and 3.48 Å and 5 Cs at 3.81 to 4.08 Å", "Sb": "4 Tl (2 at 3.09 and 2 at 3.20 Å) and 6 Cs (2 at 3.86, 2 at 4.03 and 2 at 4.22 Å)"}, "lowest_mixture_of_other_formulas": [{"formula": "Cs2TlSb", "space_group": "Imm2", "share_of_atoms": 0.8, "formation_energy_eV_per_atom": -0.492, "structure_is_by_analogy": true}, {"formula": "Tl", "share_of_atoms": 0.2}], "energy_above_that_mixture_meV_per_atom": 33}, "notes_on_the_results": {"notes": ["The states at the Fermi level are averaged over about 0.1 eV. Its bands overlap so little that this average may be what gives it most of them, so they and the Sommerfeld coefficient are only rough.", "The relaxed crystal is itself among the listed phases, one from Alexandria.", "Any gap is under 0.05 eV, as the valence and conduction bands touch or nearly do. They are at most 0.03 eV apart.", "With spin–orbit coupling it has no gap, as the valence and conduction bands overlap by at least 0.14 eV.", "Its bands, in r²SCAN+rVV10, touch or overlap only slightly, and that functional can close a real gap."], "on_the_method": {"known_error": "On compounds with a large volume per atom in our tests, it missed measured formation enthalpies by 0.06 eV per atom and volumes by 1.7% on average. Its competing phases and elements may have used any of our builds. Put on one zero, their energies agreed within 0.13 meV per atom in nine of ten, but about one magnetic run in fifty ended in another state."}}, "run_times": {"relaxation_and_ground_state": ["The learned potential PET-MAD, first guess at the structure, which DFT may not use (10 atoms): 12 s on 4 vCPUs (AMD EPYC).", "Our DFT code, r²SCAN+rVV10 single point, 2 runs (10 atoms): 14 s (72 k-points, light settings) and 32 s (24 k-points, spin-polarised) on 4 vCPUs (Intel Xeon).", "Our DFT code, r²SCAN+rVV10 single point, 7 runs (spin-polarised, light settings): from 9 s (10 atoms, 72 k-points) to 21 s (20 atoms, 36 k-points) on 16 vCPUs (Intel Xeon), summing to 1.9 min.", "Our DFT code, r²SCAN+rVV10 relaxation, 5 runs (10 atoms): from 21 s (245 k-points, 2 steps) to 78 s (100 k-points, spin-polarised, 9 steps) on 16 vCPUs (Intel Xeon), summing to 4.5 min.", "Our DFT code, r²SCAN+rVV10 single point with band energies, 2 runs (10 atoms, 245 k-points, spin-polarised): 48 s (bands at 37 k-points) and 52 s (bands at 118 k-points) on 16 vCPUs (Intel Xeon).", "Our DFT code, r²SCAN+rVV10 single point with density of states (10 atoms, 48 k-points, 384-point k-mesh for the density of states, spin-polarised): 87 s on 16 vCPUs (Intel Xeon).", "Our DFT code, r²SCAN+rVV10+SOC single point with density of states (10 atoms, 48 k-points, 384-point k-mesh for the density of states): 11 min on 16 vCPUs (Intel Xeon).", "Our DFT code, r²SCAN+rVV10+SOC single point with band energies (10 atoms, 48 k-points, bands at 12 k-points): 89 s on 16 vCPUs (Intel Xeon).", "Together these used 5.9 vCPU-hours."]}}